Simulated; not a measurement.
{"formula": "NiCuAu", "space_group": "C2/m", "property": "electric field gradients and quadrupole couplings", "method": {"name": "r²SCAN", "program": "our DFT code", "known_error": "These runs use our DFT code's usual PAW data, as the ground state did."}, "notes": ["The gradients are for atoms at rest. Vzz is the tensor's principal value of largest size. A coupling is the size of eQVzz/h, for the isotope's tabulated quadrupole moment Q (Stone, IAEA, INDC(NDS)-0833, 2021).", "Spin–orbit coupling is left out, which can move the gradients at and beside Au. In our tests it moved some heavy elements' by next to nothing, and Bi's in Bi₂Se₃ by over half.", "The gradients are those of the magnetic state, whose order, uneven filling of the orbitals or slight distortion can give a site a gradient or an asymmetry that the structure's symmetry forbids. Where it makes a site's atoms differ, the largest is given. An NQR line leaves out the hyperfine field of that order, which would split it.", "The remaining notes are on the crystal's structure and ground state.", "r²SCAN can give a metal moments that are too large, or that the real one lacks, and can choose the wrong order."], "caution": "Some of these results are doubtful; see the notes after them.", "structure": {"cell": {"a": 8.67, "b": 3.482, "c": 5.513, "beta": 108.14}, "sites": [["Ni", "4i", 0.1771, 0, 0.081], ["Cu", "4i", 0.1778, 0, 0.5915], ["Au", "4i", 0.5006, 0, 0.2493]], "relaxed_in": "r²SCAN", "starting_structure": "a calculated one from the Alexandria database"}, "values": {"sites": {"Ni": {"Vzz_1e21_V_per_m2": -3.15, "asymmetry": 0.06, "isotope": "61Ni", "quadrupole_coupling_size_MHz": 12.4, "highest_NQR_line_MHz": 6.18}, "Cu": {"Vzz_1e21_V_per_m2": 0.22, "asymmetry": 0.46, "isotope": "63Cu", "quadrupole_coupling_size_MHz": 1.17, "highest_NQR_line_MHz": 0.606}, "Au": {"Vzz_1e21_V_per_m2": 8.74, "asymmetry": 0.12, "Vzz_axis": "along b", "isotope": "197Au", "quadrupole_coupling_size_MHz": 116, "highest_NQR_line_MHz": 58.0}}}, "ground_state": {"method": "r²SCAN", "program": "our DFT code", "energy_above_hull_meV_per_atom": 89, "magnetic_order": "antiferromagnetic"}, "notes_on_the_results": {"notes": ["By Löwdin's projections in our DFT code, Au's d orbitals hold 9.72 electrons, and dxy + dx²−y² − (dxz + dyz)/2 − dz² is −0.02, with z along the axis of Vzz. These counts move charge from anions to cations, so they compare only between sites with like neighbours, and to about 0.03 electron. A positive imbalance makes Vzz more positive, but uneven p orbitals, which aren't counted, often outweigh it.", "The gradient at Au is less sure than the known error says. Those of linear gold(I) were 11 to 38% too small, and those of square-planar gold(III) up to 1.9 mm/s off, most of all where the measured one is near zero.", "The gradient at Ni is less sure than the known error says. In our repeats of gradients over 0.3 × 10²¹ V/m² that passed our other checks, our DFT code's and VASP's sizes differed by over a quarter at 17 of 48 sites of Ni, against 4% of the sites of most other elements.", "At Ni and Cu, a coarser mesh of k-points may change the gradient by up to a quarter, or by 0.04 × 10²¹ V/m² where it is small."]}, "run_times": {"this_property": ["Our DFT code, r²SCAN single point with electric field gradients (12 atoms, 1,152 k-points, spin-polarised): 2.6 min on 16 vCPUs (Intel Xeon).", "Our DFT code, r²SCAN single point with electric field gradients on a coarser k-mesh as a check (12 atoms, 576 k-points, spin-polarised): 64 s on 16 vCPUs (Intel Xeon).", "Our DFT code, r²SCAN single point (12 atoms, 720 k-points, spin-polarised): 2.0 min on 16 vCPUs (Intel Xeon).", "Together these used 90 vCPU-minutes."]}}